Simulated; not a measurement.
{"formula": "Co21Ge2B6", "space_group": "Fm-3m", "property": "thermal expansion", "method": {"name": "the quasi-harmonic approximation to first order (Grüneisen's relation), by finite displacements in r²SCAN", "program": "The DFT code for the forces and stresses, with our own scripts for the phonons and their sums", "known_error": "In our test of r²SCAN on 24 metals, mostly elements, the mean coefficient near 300 K was typically 10% from the measured one, and nine in ten were within 27%."}, "notes": ["The phonons are frozen waves at one special wavevector, in a supercell of 58 atoms, with the crystal pulled and pushed by up to 0.8%.", "The modes and the stiffness are kept as at 0 K, so above 300 K a real crystal's coefficient usually rises further than these do.", "The full quasi-harmonic approximation, which lets the crystal soften as it swells, is no surer than the first order. Here the full approximation takes each frequency as a straight line in the strain. In our test on seven cubic crystals, a fifth to a third of its rise over the first-order value came from that simplification.", "In our test, a finer set of wavevectors typically moved the Grüneisen parameter of a group of modes by under 0.1, but by up to 0.4, and its mean frequency by up to 6%.", "The listed modes are at the volume of 0 K, and their Grüneisen parameters are for pressure from all sides. A single mode's is less sure than a group's, above all at a low frequency.", "Left out are defects, melting and other changes of phase, and any anharmonicity beyond the modes' shift with strain.", "The spins are held in their order of 0 K at every temperature, so the change of volume as that order is lost, as in Invar, is left out too, as is their heat capacity.", "In our test of r²SCAN on magnetic metals, the mean coefficient was 1% too high for Fe, 18% too high for Co, 19% too low for Ni (against values from memory), and 2.4 times the measured one for Cr, which is near its Néel point.", "A mean coefficient is over the directions, and at one temperature unless a range is named. The bulk moduli are Reuss's bound. Those at 0 and 300 K are the static lattice's at those temperatures' volumes, so they have only the softening that comes from swelling. The modes are grouped by frequency, and their Grüneisen parameters are weighted by heat capacity. Those, the thermal pressures and any compliances are at the volume of 0 K with zero-point motion, and the mean coefficient is the thermal pressure over three times the modulus there.", "The remaining notes are on the crystal's structure and ground state.", "r²SCAN puts the magnetic metals Cr, Fe and Co too low in energy beside many of their compounds, so one that has been made can seem unstable, most of all where that element is among its competing phases.", "r²SCAN can give a metal moments that are too large, or that the real one lacks, and can choose the wrong order."], "structure": {"cell": {"a": 10.384}, "sites": [["Co", "4a", 0, 0, 0], ["Co", "32f", 0.3802, 0.3802, 0.3802], ["Co", "48h", 0, 0.1698, 0.1698], ["Ge", "8c", 0.25, 0.25, 0.25], ["B", "24e", 0.2788, 0, 0]], "relaxed_in": "r²SCAN", "starting_structure": "a calculated one from the Materials Project"}, "values": {"mean_linear_expansion_at_300_K_1e-6_per_K": 12.3, "mean_linear_expansion_by_temperature_1e-6_per_K": {"100 K": 6.3, "200 K": 10.6, "300 K": 12.3, "400 K": 13.1, "500 K": 13.6, "700 K": 14.1, "1000 K": 14.6, "1300 K": 14.9}, "mean_linear_expansion_from_300_to_1000_K_1e-6_per_K": 13.9, "fully_quasi_harmonic_expansion_at_300_K_1e-6_per_K": 13.2, "electrons_part_of_expansion_1e-6_per_K": 0.3, "mean_gruneisen_parameter_at_300_K": 2.22, "mean_frequency_by_third_of_the_modes_cm-1": {"lowest": 143, "middle": 231, "highest": 440}, "gruneisen_parameter_by_third_of_the_modes": {"lowest": 2.5, "middle": 2.2, "highest": 1.9}, "part_of_mean_expansion_by_third_of_the_modes_1e-6_per_K": {"lowest": 5.1, "middle": 4.1, "highest": 2.9}, "thermal_pressure_at_300_K_MPa_per_K": 8.3, "zero_point_swelling_percent_of_volume": 0.77, "volume_at_300_K_Å3_per_atom": 9.79, "density_at_300_K_g_per_cm3": 8.46, "static_bulk_modulus_GPa": 233, "bulk_modulus_at_0_K_GPa": 225, "bulk_modulus_at_300_K_GPa": 218, "heat_capacity_at_constant_pressure_at_300_K_J_per_K_mol_atoms": 22.5, "specific_heat_at_300_K_J_per_g_K": 0.45, "electrons_part_of_heat_capacity_J_per_K_mol_atoms": 0.7, "calculated_wavevectors": [{"at": "X", "modes_as_cm-1_and_gruneisen_parameter": [[75, 2.5], [86, 2.3], [86, 2.3], [87, 2.4], [87, 2.4], [99, 3.6], [114, 2.8], [114, 2.8], [122, 3.2], [126, 3.1], [126, 3.1], [140, 2.8], [140, 2.8], [145, 1.0], [146, 3.0], [146, 2.2], [151, 2.4], [151, 2.4], [153, 2.3], [162, 2.4], [172, 2.92], [172, 2.92], [177, 1.8], [188, 2.23], [193, 2.56], [193, 2.56], [194, 1.64], [197, 2.56], [201, 2.12], [204, 2.17], [204, 2.17], [207, 2.42], [208, 2.12], [211, 2.42], [211, 2.42], [215, 2.56], [219, 2.18], [219, 2.26], [220, 1.98], [223, 2.36], [223, 2.36], [224, 1.98], [224, 1.98], [225, 2.18], [225, 1.83], [226, 1.84], [236, 2.06], [241, 2.2], [246, 2.05], [246, 2.05], [250, 2.07], [250, 2.07], [251, 2.51], [254, 2.1], [254, 2.22], [254, 2.22], [264, 2.21], [274, 1.92], [274, 1.92], [274, 1.86], [282, 1.95], [282, 1.95], [285, 1.98], [289, 1.8], [290, 1.87], [294, 2.02], [294, 1.88], [294, 1.88], [318, 2.03], [470, 2.46], [475, 2.11], [483, 2.04], [483, 2.04], [486, 1.92], [491, 1.89], [538, 2.19], [539, 2.25], [549, 1.93], [549, 1.93], [559, 1.91], [559, 1.91], [562, 1.86], [562, 1.86], [567, 1.84], [567, 1.74], [570, 1.84], [570, 1.84]]}]}, "ground_state": {"method": "r²SCAN", "program": "dft", "energy_above_hull_meV_per_atom": 27, "magnetic_order": "ferromagnetic"}, "notes_on_the_results": {"notes": ["The wavevectors were chosen by the learned potential PET-OMat, which gives 11.9 × 10⁻⁶/K for the mean coefficient at 300 K, on a structure that the potential relaxed and DFT didn't. In our tests on smaller cells such a set typically missed a denser one's mean coefficient by 1%, and one time in ten by 4%.", "No mode at these wavevectors has a negative Grüneisen parameter.", "In DFT the crystal has no imaginary mode at the wavevectors that were calculated for these numbers, near the volume that zero-point motion gives it. The electrons are smeared by 0.25 eV, which can hide an instability that comes from states near the Fermi level. The crystal is stable throughout the zone in the learned potential PET-OMat, on a structure that the potential relaxed and DFT didn't.", "A separate calculation of its harmonic spectrum, by frozen waves, found no imaginary mode at its own wavevectors."]}, "run_times": {"this_property": ["The learned potential PET-OMat, relaxation, and quasi-harmonic phonons in supercells (29-atom unit cell): 2.4 min on 4 vCPUs (Intel Xeon).", "r²SCAN single point, 12 runs (29 atoms, 5×5×5 k-mesh, spin-polarised): 47 to 70 s each on 4 vCPUs (AMD EPYC), summing to 11 min.", "r²SCAN single point, 16 runs (58 atoms, 60 k-points, spin-polarised): 5.7 to 9.5 min each on 16 vCPUs (AMD EPYC), summing to 1.8 h.", "Together these used 30 vCPU-hours."]}}